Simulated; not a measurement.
{"formula": "Zr2MnGa", "space_group": "P4/mmm", "property": "altermagnetism and spin splitting", "method": {"name": "r²SCAN", "program": "dft", "known_error": "Its classing of a given order agreed with a second analysis for all 137 antiferromagnets in our tests, so it is as sure as the calculated order and structure."}, "notes": ["These values belong to the calculated collinear order, which may well not be the real one, and another order would have others.", "The remaining notes are on the crystal's structure and ground state.", "r²SCAN can give a metal moments that are too large, or that the real one lacks, and can choose the wrong order."], "caution": "The crystal's structure or ground state is in some doubt; see the notes after the results.", "structure": {"cell": {"a": 3.11, "c": 7.83}, "sites": [["Zr", "2g", 0, 0, 0.2522], ["Mn", "1c", 0.5, 0.5, 0], ["Ga", "1d", 0.5, 0.5, 0.5]], "relaxed_in": "r²SCAN", "starting_structure": "a calculated one from the Alexandria database"}, "values": {"is_altermagnet": false, "largest_spin_moment_within_a_sphere_μB": 3.73}, "ground_state": {"method": "r²SCAN", "program": "dft", "energy_above_hull_meV_per_atom": 142, "magnetic_order": "antiferromagnetic"}, "notes_on_the_results": {"notes": ["In the calculated order, spins are parallel out to 6.95 Å, and opposed in all of the Mn–Mn pairs at 7.83 Å and in all at 8.42 Å. The real crystal's pattern can be another.", "It isn't an altermagnet, since a translation takes one spin's atoms to the other's, which makes the two spins' bands the same at every k-point. None of the orders that were searched is one.", "The remaining notes are on the crystal's structure and ground state.", "The crystal's relaxation moved far from the starting structure."]}}